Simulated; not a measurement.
{"formula": "CoPd3As2", "space_group": "Ibam", "property": "electric field gradients and quadrupole couplings", "method": {"name": "r²SCAN", "program": "dft", "known_error": "In our tests on 74 crystals, none a known magnet or with a U, 83 quadrupole couplings lay typically 10% from the measured ones, but small ones can be far off, and in four salts with nearly degenerate d orbitals Fe's Mössbauer splittings were mostly 1.6 to 3 times too large."}, "notes": ["The gradients are for atoms at rest. Vzz is the tensor's principal value of largest size. A coupling is the size of eQVzz/h, for the isotope's tabulated quadrupole moment Q (Stone, IAEA, INDC(NDS)-0833, 2021). A site's number counts its element's sites in the structure's order.", "The gradients are those of the magnetic state, whose order, uneven filling of the orbitals or slight distortion can give a site a gradient or an asymmetry that the structure's symmetry forbids. Where it makes a site's atoms differ, the largest is given. An NQR line leaves out the hyperfine field of that order, which would split it.", "The remaining notes are on the crystal's structure and ground state.", "r²SCAN puts the magnetic metals Cr, Fe and Co too low in energy beside many of their compounds, so one that has been made can seem unstable, most of all where that element is among its competing phases."], "caution": "Some of these results are doubtful; see the notes after them.", "structure": {"cell": {"a": 5.595, "b": 12.042, "c": 5.361}, "sites": [["Co", "4a", 0, 0, 0.25], ["Pd", "4b", 0.5, 0, 0.25], ["Pd", "8j", 0.2313, 0.1807, 0], ["As", "8j", 0.2156, 0.8799, 0]], "relaxed_in": "r²SCAN", "starting_structure": "a calculated one from the Alexandria database"}, "values": {"sites": {"Co": {"Vzz_1e21_V_per_m2": 0.76, "asymmetry": 0.06, "isotope": "59Co", "quadrupole_coupling_size_MHz": 7.75, "highest_NQR_line_MHz": 1.66}, "Pd1": {"Vzz_1e21_V_per_m2": null}, "Pd2": {"Vzz_1e21_V_per_m2": null}, "As": {"Vzz_1e21_V_per_m2": -11.0, "asymmetry": 0.45, "Vzz_axis": "at 37° to its shortest bond (to Co)", "isotope": "75As", "quadrupole_coupling_size_MHz": 83.1, "highest_NQR_line_MHz": 42.9}}}, "ground_state": {"method": "r²SCAN", "program": "dft", "energy_above_hull_meV_per_atom": 39, "magnetic_order": "antiferromagnetic", "kind_of_order_is_decided_in_this_method": false}, "notes_on_the_results": {"notes": ["In 10²¹ V/m², Vzz comes out as −2.64 (asymmetry 0.89) at Pd1 and −2.41 (asymmetry 0.00) at Pd2. That isn't given as a value, since it's what is left of large parts that cancel, on which our codes have disagreed.", "By Löwdin's projections, As's p orbital along the axis of Vzz holds 1.26 electrons, and the two across it 1.16 each on average. These counts move charge from anions to cations, so they compare only between sites with like neighbours, and to about 0.03 electron. In our tests an imbalance of under 0.2 electron followed the gradient poorly.", "At Co, a coarser mesh of k-points may change the gradient by up to a quarter, or by 0.04 × 10²¹ V/m² where it is small.", "Where the asymmetry is near 1, Vzz's sign and axis say little.", "The remaining notes are on the crystal's structure and ground state.", "The magnetic order is undecided, since the lowest states are too close to rank with confidence. DFT often gives a metal weak moments that the real one lacks, so this one's may not be real."]}, "run_times": {"this_property": ["r²SCAN single point with electric field gradients, 2 runs (24 atoms, spin-polarised): 4.1 min (252 k-points) and 7.2 min (504 k-points) on 16 vCPUs (Intel Xeon).", "r²SCAN single point (24 atoms, 240 k-points, spin-polarised): 6.5 min on 16 vCPUs (Intel Xeon).", "Together these used 4.7 vCPU-hours."]}}